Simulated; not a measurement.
{"formula": "Sr2Pt4AuSb3", "space_group": "P-4m2", "property": "Mössbauer parameters", "of": {"nucleus": "197Au"}, "method": {"name": "r²SCAN", "program": "dft", "known_error": "Those of linear gold(I) were 11 to 38% too small, and those of square-planar gold(III) up to 1.9 mm/s off, most of all where the measured one is near zero."}, "notes": ["Spin–orbit coupling is left out, which can move the gradients at and beside Pt, Au and Sb. In our tests it moved some heavy elements' by next to nothing, and Bi's in Bi₂Se₃ by over half."], "values": {"sites": {"Au": {"isomer_shift_mm_per_s": null, "quadrupole_splitting_mm_per_s": 0.99, "Vzz_1e21_V_per_m2": 9.38, "asymmetry": 0, "Vzz_axis": "along c"}}}, "structure": {"cell": {"a": 4.68, "c": 10.419}, "sites": [["Sr", "2g", 0, 0.5, 0.2539], ["Pt", "1a", 0, 0, 0], ["Pt", "1b", 0.5, 0.5, 0], ["Pt", "2g", 0, 0.5, 0.6269], ["Au", "1c", 0.5, 0.5, 0.5], ["Sb", "1d", 0, 0, 0.5], ["Sb", "2g", 0, 0.5, 0.8743]], "relaxed_in": "r²SCAN", "starting_structure": "a calculated one from the Alexandria database"}, "ground_state": {"method": "r²SCAN", "program": "dft", "energy_above_hull_meV_per_atom": 1, "magnetic_order": "none"}, "notes_on_the_results": {"notes": ["The parameters are for atoms at rest. Velocities are for the γ ray of 77.3 keV. The splitting has the sign of eQVzz, for the ground level's tabulated quadrupole moment Q of +547 mb (Stone, IAEA, INDC(NDS)-0833, 2021).", "At Au the isomer shift comes out as +1.74 mm/s.", "By Löwdin's projections in the DFT code, Au's d orbitals hold 9.72 electrons, and dxy + dx²−y² − (dxz + dyz)/2 − dz² is −0.02, with z along the axis of Vzz. These counts move charge from anions to cations, so they compare only between sites with like neighbours, and to about 0.03 electron. A positive imbalance makes Vzz more positive, but uneven p orbitals, which aren't counted, often outweigh it.", "The isomer shift is against a source in Pt, from the density at the nucleus by a straight line that is fitted to the measured shifts of 12 sites. It misses those by nearly a fifth of their range, so the shift isn't given as a value."]}, "run_times": {"this_property": ["r²SCAN single point with electric field gradients (10 atoms, 1,690 k-points): 97 s on 4 vCPUs (Intel Xeon).", "r²SCAN single point with electric field gradients on a coarser k-mesh as a check (10 atoms, 784 k-points): 71 s on 4 vCPUs (Intel Xeon).", "r²SCAN single point (10 atoms, 384 k-points): 42 s on 4 vCPUs (AMD EPYC).", "Together these used 14 vCPU-minutes."]}}